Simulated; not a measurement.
{"formula": "Y4Pd", "space_group": "I-42d", "property": "electric field gradients and quadrupole couplings", "method": {"name": "r²SCAN", "program": "our DFT code", "known_error": "These runs use our DFT code's usual PAW data, as the ground state did."}, "notes": ["The gradients are for atoms at rest. Vzz is the tensor's principal value of largest size. A coupling is the size of eQVzz/h, for the isotope's tabulated quadrupole moment Q (Stone, IAEA, INDC(NDS)-0833, 2021).", "The gradients are those of the magnetic state, whose order, uneven filling of the orbitals or slight distortion can give a site a gradient or an asymmetry that the structure's symmetry forbids. Where it makes a site's atoms differ, the largest is given. An NQR line leaves out the hyperfine field of that order, which would split it."], "caution": "Some of these results are doubtful; see the notes after them.", "structure": {"cell": {"a": 8.78, "c": 7.907}, "sites": [["Y", "16e", 0.0345, 0.2015, 0.3439], ["Pd", "4a", 0, 0, 0]], "relaxed_in": "r²SCAN", "starting_structure": "a calculated one from the Alexandria database"}, "values": {"sites": {"Y": {"Vzz_1e21_V_per_m2": -4.78, "asymmetry": 0.83}, "Pd": {"Vzz_1e21_V_per_m2": -21.4, "asymmetry": 0.0, "Vzz_axis": "along c", "isotope": "105Pd", "quadrupole_coupling_size_MHz": 341, "highest_NQR_line_MHz": 102}}}, "ground_state": {"method": "r²SCAN", "program": "our DFT code", "energy_above_hull_meV_per_atom": 95, "magnetic_order": "ferromagnetic", "kind_of_order_is_decided_in_this_method": false}, "notes_on_the_results": {"notes": ["By Löwdin's projections in our DFT code, Pd's d orbitals hold 9.26 electrons, and dxy + dx²−y² − (dxz + dyz)/2 − dz² is −0.02, with z along the axis of Vzz. These counts move charge from anions to cations, so they compare only between sites with like neighbours, and to about 0.03 electron. A positive imbalance makes Vzz more positive, but uneven p orbitals, which aren't counted, often outweigh it.", "The gradient at Pd is what is left of large parts that cancel. In our repeats of gradients over 0.3 × 10²¹ V/m² that passed our other checks, our DFT code's and VASP's sizes differed by over a quarter at 3 of 36 sites of Pd.", "At Y, a coarser mesh of k-points may change the gradient by up to a quarter, or by 0.04 × 10²¹ V/m² where it is small.", "Where the asymmetry is near 1, Vzz's sign and axis say little.", "The remaining notes are on the crystal's structure and ground state.", "DFT often gives a metal weak moments that the real one lacks, so this one's may not be real."]}, "run_times": {"this_property": ["Our DFT code, r²SCAN single point with electric field gradients (10 atoms, 11×11×11 k-mesh, spin-polarised): 3.6 min on 16 vCPUs (Intel Xeon).", "Our DFT code, r²SCAN single point with electric field gradients on a coarser k-mesh as a check (10 atoms, 9×9×9 k-mesh, spin-polarised): 9.8 min on 4 vCPUs (Intel Xeon).", "Our DFT code, r²SCAN single point, 2 runs (10 atoms, 7×7×7 k-mesh, spin-polarised): 57 to 92 s each on 16 vCPUs.", "Together these used 2.3 vCPU-hours."]}}